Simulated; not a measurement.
{"what": "Modifying a surface, as before an etch: H replaced by Br, on Si(110), with one H on each top Si atom", "coverage": "1 exchange in the cell, which is 0.8 per nm², or 1/6 for each (1×1) cell of the unreconstructed face", "series": "The coverage changes, through 1, 3, 6, 9 and 12 in the cell.", "method": "Plane-wave PAW DFT in our DFT code, with a smooth cutoff centred on 570 eV, a Γ-centred 3×3 mesh, a dipole correction, and Gaussian smearing of 0.02 eV, extrapolated to zero. Slabs and gases were relaxed in r²SCAN+rVV10. RPBE, rev-vdW-DF2 and HSE06 are single points on the r²SCAN+rVV10 structures and lattice, and of those only rev-vdW-DF2 has dispersion. The cell keeps the untreated lattice, so a modified layer can be strained. Energies have no zero-point, thermal or spin–orbit terms, and none is a barrier. Each slab's energy had a search for lower electronic states, spin-polarised ones included (a lighter one in HSE06). Each gas is the lowest of a few shapes, in each functional's own lowest spin, which needn't be the measured ground state.", "starting_surface": "H₂₄Si₆₀, over 125.4 Å². The slab was cut from the bulk crystal, with 5 atomic layers and an H-capped back. The lowest layer and its H are held.", "search": "Basin hopping with short anneals, on the learned potentials PET-MAD-XS and PET-MAD-S (1.6), which have no spin, tried 4,629 structures, with the added atoms on the surface, in its bonds and beneath it. The lowest structures on like materials and with other added elements were also tried here, first on a learned potential. The surface's own atoms could move, but none was added or lost beyond the exchange, which fixes only the net composition. A structure didn't count if a molecule had come off (but for a hydride that hydrogen bonds hold), if two like added atoms had bonded, if one lay among the held atoms, or if it stood over 6 Å above the starting top. DFT calculated 2 of them and relaxed 2, with PET-MAD-S choosing the optimiser's steps. The lowest in this cell needn't be the real surface's form, nor one that it can reach.", "known_errors": "This kind's check against measurements passed for structures, and missed for energies and levels. In r²SCAN+rVV10, 25 bond lengths of adatoms on metals, Si and Ge were off by a mean 1.3% (0.03 Å), and the commonest site was right in all 30 layers, though for I on Ni(100) the lowest structure was a rebuilt one, and not the measured overlayer. It overbound H, O, Cl and I on metals by a mean 12% of the bond to the free atom (0.41 eV in 14 cases, against a mark of 8%), and by 28% in the four with a halogen. On those 14, rev-vdW-DF2 erred by 12% and RPBE by 5%. They take the lowest calculated coverage, which can be below the measured one. In r²SCAN+rVV10, eight changes of a work function, ionisation energy or electron affinity were off by a mean 38% (0.51 eV, against a mark of 25%), and 11 of 12 measured signs were right. The largest error was 87% (2.6 eV), for O on diamond, where the search found a rebuilt layer that the real surface needn't have. No binding energy was checked on a semiconductor. Against nine measured enthalpies of reactions among main-group gases, the bare electronic energies were off by a mean 2% (0.16 eV) in r²SCAN+rVV10, 8% in RPBE, 5% in rev-vdW-DF2 and 2% in HSE06. Against four of tungsten's fluorides, which also lack spin–orbit coupling, r²SCAN+rVV10 overbound by a mean 7% (0.9 eV). Removal energies haven't been checked against measurements, and aren't etch rates. They can jump by several eV between coverages, with how well the hole heals. Of about 1,600 whose remaining atoms another calculation also reached, a fifth were over 10% lower with the rest in its lowest known form. RPBE's removal energies can be far below the others'. In one test each on Si, TiN and HfO₂, relaxing the slabs in RPBE at its own volume raised them by 1, 5 and 19% (up to 0.65 eV), which closed under a fifth of that difference. A second search, twice as hard and from another seed, ended over 0.05 eV a cell above or below the first in 3 of 78 plain overlayers, and in 33 of 76 rebuilt layers. Those 33 differed by a median 3% of the mean reaction energy (0.04 eV), and four by over 10%. On the same structures and one k-point, VASP differed from our DFT code by a mean 0.7% in both 173 reaction energies (0.01 eV) and 100 removal energies (0.03 eV).", "lowest_structure_in_r²SCAN+rVV10": "The added atoms lie on the surface, and break none of its back bonds.", "reaction_energies_eV (negative is downhill)": [{"reaction": "H(surface) + HBr(g) → Br(surface) + H₂(g)", "mean_from_the_starting_surface": {"r²SCAN+rVV10": -0.89, "RPBE": -0.57, "rev-vdW-DF2": -0.89, "HSE06": -0.65}, "methods_on_its_sign": "they agree"}, {"reaction": "H(surface) + 1/2 Br₂(g) → Br(surface) + 1/2 H₂(g)", "mean_from_the_starting_surface": {"r²SCAN+rVV10": -1.41, "RPBE": -1.05, "rev-vdW-DF2": -1.33, "HSE06": -1.2}, "methods_on_its_sign": "they agree"}], "taking_off_an_atom": {"about": "The energy to take one atom of the surface into the gas, alone or with ligands from within 5 Å. PET-MAD-S ranked up to 12 unlike atoms that have enough within that reach, mostly with only their own and the nearest others, and DFT relaxed what the easiest of those left behind. That had no further search, so each value is an upper bound on its reaction's energy in this cell. A lone atom was taken from a modified site. Bonds and moves are net changes, since a like atom can drop into the hole. Only these products were tried.", "from_this_surface": [{"leaves_as": "SiBr(g)", "its_unpaired_electrons_in_r²SCAN+rVV10": 1, "energy_eV": {"r²SCAN+rVV10": 5.72, "RPBE": 4.48, "rev-vdW-DF2": 5.23, "HSE06": 5.46}, "methods_on_the_sign": "they agree", "bonds_cut": {"Si–Si": 3}, "net_bonds_gained_by_the_rest": {"Si–Si": 2}, "its_ligands": "It had 1 of its 1 ligand already.", "atoms_tried": 5, "largest_move_of_the_rest_Å": 1.31, "doubts": ["Some of these results are doubtful; see the notes after them."], "notes_on_the_results": {"doubts": ["It has little or no gap in r²SCAN+rVV10, and the mesh was chosen for a slab with one."]}}], "from_the_starting_surface": [{"leaves_as": "SiH(g)", "its_unpaired_electrons_in_r²SCAN+rVV10": 1, "energy_eV": {"r²SCAN+rVV10": 6.34, "RPBE": 5.36, "rev-vdW-DF2": 5.85, "HSE06": 6.21}, "methods_on_the_sign": "they agree", "bonds_cut": {"Si–Si": 3}, "net_bonds_gained_by_the_rest": {"Si–Si": 2}, "its_ligands": "It had 1 of its 1 ligand already.", "atoms_tried": 2, "largest_move_of_the_rest_Å": 1.29, "doubts": ["Some of these results are doubtful; see the notes after them."], "notes_on_the_results": {"doubts": ["It has little or no gap in r²SCAN+rVV10, and the mesh was chosen for a slab with one."]}}]}, "the_modified_layer": {"about": "All in r²SCAN+rVV10, as means over each group. For the surface's own atoms, two numbers are the values before and after the modification. Bonds are judged by distance. A back bond joins two of the starting surface's atoms, other than H and terminal groups, and counts as broken once it's 25% longer or another atom has gone into it. ICOHP (more negative for a stronger covalent bond, and not a bond energy) and the bond order ICOBI come from our DFT code's own, still provisional projection, and compare only between bonds of the same elements. Bader's charges are left out where their basins are in doubt. Löwdin's depend on the projection, and show only trends.", "added_atoms": [{"atoms": "1 Br, bonded to 1 Si", "height_over_those_Å": 1.95, "Bader_charge_e": -0.69, "Löwdin_charge_e": -0.2, "Br–Si": {"length_Å": 2.26, "ICOHP_eV": -5.91, "ICOBI": 0.87}}], "lowest_and_highest_added_atom_over_the_starting_top_Å": [0.71, 0.71], "mean_distance_to_the_nearest_like_added_atom_Å": {"Br": 10.87}, "the_surface's_atoms": [{"atoms": "1 Si, bonded to 1 Br of the added atoms", "rise_Å": -0.03, "Bader_charge_e": [0.67, 0.41], "change_of_Löwdin_charge_e": 0.15, "back_bonds_an_atom": {"before": 3.0, "kept": 3.0}, "kept_back_bonds": {"to": "Si", "length_Å": [2.346, 2.344], "ICOHP_eV": [-5.56, -5.57], "ICOBI": [0.951, 0.924]}}], "broken_back_bonds_in_the_cell": 0}, "levels_eV": {"about": "The edges are the highest filled and lowest empty levels on the mesh, from the vacuum over the top face. The whole slab's are often states of its untreated back, so the upper half's take only levels with a third or more of their weight above about the starting slab's middle, and can jump by 1 eV or more as a level crosses that share. They are a thin slab's, which may be surface states, and aren't the bulk's ionisation energy or electron affinity.", "edges": {"r²SCAN+rVV10": {"before": {"whole_slab": [-4.82, -3.59], "upper_half": [-4.82, -3.59]}, "after": {"whole_slab": [-5.0, -3.76], "upper_half": [-5.0, -3.76]}}, "HSE06": {"before": {"whole_slab": [-5.05, -3.4], "upper_half": [-5.05, -3.4]}, "after": {"whole_slab": [-5.24, -3.59], "upper_half": [-5.24, -3.59]}}}, "rise_of_the_vacuum_level_over_the_held_atoms'_potential": {"r²SCAN+rVV10": 0.17, "RPBE": 0.16, "rev-vdW-DF2": 0.17, "HSE06": 0.18}}, "other_structures": {"others_that_r²SCAN+rVV10_relaxed_to_within_0.01_to_0.2_eV_a_cell": 0, "some_with_other_sites_or_bonds (which needn't be the next lowest)": [{"r²SCAN+rVV10_energy_above_this_one_eV_a_cell": 1.11, "added_atoms": "1 Br bonded to 1 Si. Broken bonds of the surface's own: 1. New ones: 1."}]}, "structure": {"about": "Relaxed in r²SCAN+rVV10, in Cartesian Å, and without its 48 deepest atoms.", "cell": [[11.531, 0.0, 0.0], [0.0, 10.872, 0.0], [0.0, 0.0, 30.0]], "added": ["Br 7.69 1.06 12.80"], "others": ["H 9.67 3.26 12.11", "H 5.70 3.26 12.11", "H 11.52 0.85 12.10", "H 3.86 0.85 12.10", "H 1.92 3.23 12.09", "H 7.69 6.32 12.09", "H 1.92 8.64 12.08", "H 5.77 8.63 12.08", "H 9.61 8.63 12.08", "H 3.83 6.33 12.07", "H 0.02 6.33 12.07", "Si 7.69 5.43 10.89", "Si 5.75 4.11 10.89", "Si 9.63 4.11 10.89", "Si 3.85 10.86 10.88", "Si 11.53 10.86 10.88", "Si 1.92 9.52 10.88", "Si 1.92 4.10 10.87", "Si 3.84 5.45 10.87", "Si 0.01 5.45 10.87", "Si 5.75 9.49 10.86", "Si 9.63 9.49 10.86", "Si 7.69 10.79 10.85", "Si 7.69 1.37 8.99", "Si 9.62 2.73 8.99", "Si 5.76 2.73 8.99", "Si 3.85 1.36 8.97", "Si 0.00 1.36 8.97", "Si 1.92 2.72 8.97", "Si 7.69 6.79 8.97", "Si 1.92 8.17 8.96", "Si 3.83 6.80 8.95", "Si 0.01 6.80 8.95", "Si 5.76 8.14 8.95", "Si 9.61 8.14 8.95"]}, "run_times": ["r²SCAN+rVV10 relaxation of the starting surface in our DFT code, with other functionals' single points (84 atoms): 344 s on 16 vCPUs (AMD EPYC).", "r²SCAN+rVV10 relaxations of a gas in our DFT code, with other functionals' single points, 5 runs (2 atoms): 29 to 682 s each on 8 vCPUs (AMD EPYC).", "relaxations with the treatment undone, on the learned potential PET-MAD-S (1.6): 121 s on 16 vCPUs (Intel Xeon).", "r²SCAN+rVV10 relaxations of the surfaces that products leave behind, in our DFT code, with other functionals' single points, 2 runs (82 atoms): 886 to 1,430 s each on 16 vCPUs (AMD EPYC, Intel Xeon).", "HSE06 single points in our DFT code, from r²SCAN+rVV10's states, 2 runs (84 atoms): 1,144 to 1,576 s each on 32 vCPUs (AMD EPYC 9755, Intel Xeon).", "a look for atoms to remove, on the learned potential PET-MAD-S (1.6), 2 runs: 26 s each on 16 vCPUs (AMD EPYC, Intel Xeon).", "basin hopping on the learned potentials PET-MAD-XS and PET-MAD-S (1.6), 2 runs (84 atoms): 617 to 809 s each on 16 vCPUs (AMD EPYC, Intel Xeon).", "r²SCAN+rVV10 relaxations of a coverage's candidates in our DFT code, with other functionals' single points (84 atoms): 536 s on 16 vCPUs (AMD EPYC).", "relaxations with a learned potential, and not DFT, 2 runs (84 atoms): 1 s each on one shared H100."]}